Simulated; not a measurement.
{"formula": "NH4(HF)3F", "space_group": "R3c", "property": "effective masses", "method": {"name": "r²SCAN+rVV10 without spin–orbit coupling or phonons, as the bare bands' conductivity masses, averaged over each edge's carriers at 300 K", "program": "The DFT code and BoltzTraP2 26.3.1"}, "notes": ["A carrier's mass is the harmonic mean over directions.", "The distance to the next band is the least at one k-point, among the states within 0.1 eV of the edge.", "Coordinates of k are in the reciprocal axes of the conventional cell.", "The remaining notes are on the crystal's structure and ground state.", "In a crystal of molecules, the gap in r²SCAN+rVV10 was typically 35 to 45% narrower than by G₀W₀ in our tests."], "caution": "Some of these results are doubtful; see the notes after them.", "values": {"electron_mass_mₑ": 0.59, "electron_masses_by_direction_mₑ": {"in the ab plane": 0.58, "along c": 0.6}, "electron_density_of_states_mass_mₑ": 0.58, "effective_density_of_conduction_states_at_300_K_per_cm3": 1.1e+19, "conduction_bottom_at": "Γ", "distance_to_the_next_conduction_band_eV": 3.78, "hole_mass_mₑ": 13, "hole_masses_by_direction_mₑ": {"in the ab plane": 44, "along c": 5.3}, "hole_density_of_states_mass_mₑ": 27, "effective_density_of_valence_states_at_300_K_per_cm3": 3.4e+21, "valence_top_at": "Γ", "distance_to_the_next_valence_band_eV": 0.0}, "structure": {"cell": {"a": 7.616, "c": 11.594}, "sites": [["N", "6a", 0, 0, 0], ["H", "6a", 0, 0, 0.0883], ["H", "18b", 0.0077, 0.1899, 0.2574], ["H", "18b", 0.0119, 0.1332, 0.9718], ["F", "6a", 0, 0, 0.2472], ["F", "18b", 0.0151, 0.3214, 0.266]], "relaxed_in": "r²SCAN+rVV10", "starting_structure": "a measured one from the Crystallography Open Database"}, "ground_state": {"method": "r²SCAN+rVV10", "program": "dft", "energy_above_hull_meV_per_atom": 0, "magnetic_order": "none"}, "notes_on_the_results": {"notes": ["HSE06 puts the valence top at zone-boundary point k = (0, 0.5, 1), so the holes' masses may differ from these.", "The remaining notes are on the crystal's structure and ground state.", "Its volume ends 8% smaller than in the measured structure from which it began. The calculation leaves out thermal and zero-point expansion."], "on_the_method": {"known_error": "We have no test on crystals of molecules or on bands as narrow as its holes', whose masses depend strongly on the functional, and whose real carriers often hop as small polarons."}}, "run_times": {"this_property": ["r²SCAN+rVV10 single point with band energies, 5 runs (24 atoms, 50 k-points): from 6 s (bands at 44 k-points) to 19 s (bands at 320 k-points) on 16 vCPUs (AMD EPYC), summing to 59 s.", "r²SCAN+rVV10 single point with band energies (24 atoms, 50 k-points, bands at 1 k-point): 6 s on 4 vCPUs (AMD EPYC).", "BoltzTraP2, band interpolation and Boltzmann transport (24 atoms, 12 bands, 276 irreducible k-points): 7 s on 4 vCPUs (AMD EPYC).", "Together these used 17 vCPU-minutes."]}}